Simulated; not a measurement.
{"property": "formation energy and charge levels of a defect in a 2D semiconductor or insulator", "host": "monolayer MoSe₂ (2H)", "formula": "MoSe2", "defect": "Au on a site of Mo", "symbol": "Au_Mo", "series": ["Atoms on a site of Mo, in monolayer MoSe₂, with what is put in changing", "Monolayers with Au on the site of a cation, with the host changing"], "method": "Plane-wave PAW DFT in our DFT code, on a free-standing monolayer that repeats only in its plane, with no symmetry and no vibrations. r²SCAN+rVV10 made 97 rough relaxations in a cell of 48 sites at one k-point, from different sites, remade bonds, random moves and net spins, and from the lowest neutral shapes among 120 relaxations in the learned potential PET-MAD and in another. r²SCAN+rVV10 relaxed the lowest few at each charge in the main cell of 108 sites at Γ, and HSE06, which has no dispersion here, relaxed the lowest few of those, and each charge's shape at the next. r²SCAN+rVV10 also tried HSE06's lowest. rev-vdW-DF2 relaxed only r²SCAN+rVV10's lowest, or failing that HSE06's. Each of these three functionals has its own lattice, which is held. Forces were brought under 0.025 eV/Å. The charges from −2 to +2 were tried. The screened hybrid is a single point on HSE06's structure. It is r²SCAN with a share of exact exchange that follows the sheet's calculated screening, from 6% at short range to 100% at long range. Spin–orbit coupling is only in the values that name it, which are single points with any moment along the normal. Each listed charge's lowest state in the main cell was tested by our DFT code's search for lower electronic states. A charged cell is corrected to a lone defect by our own form of the dielectric-slab correction (after Komsa and others, Phys. Rev. X 4, 031044), with r²SCAN+rVV10's static polarisabilities and the far atoms' potentials.", "lab_check_and_known_error": "This kind missed its lab check for levels, sites and ionisation energies, and passed it for the type of doping. The levels were measured by tunnelling in Mo and W dichalcogenides on substrates, while these sheets are free, and are themselves uncertain by 0.1 to 0.35 eV. With spin–orbit shifts added, HSE06's one-electron levels missed 21 measured depths by 0.30 eV on average (14% of the gap, against a mark of 10%), mostly by being shallower, and ordered 87% of clearly different pairs rightly. Its charge transition levels missed 12 by 0.29 eV (15%), the screened hybrid's by 0.27 (14%), and both ordered only 55% rightly. HSE06 had the measured type of doping in 24 of 26 cases, and the site, shape or spin in 10 of 14, some of them measured on thicker crystals, and two hosts' ionisation energies missed by 3% on average. Before doubtful measurements were set aside those were 25 of 29, 10 of 15 and, for three hosts, 6%. No formation energy was checked against a measurement. In r²SCAN+rVV10, and mostly in Mo and W dichalcogenides, a cell about twice as large moved formation energies and levels by 0.02 eV on average (under 1% of the mean energy or gap), though a shallow carrier's can move by 0.2. In that functional VASP repeated 49 formation energies to 0.02 eV on average (0.7% of their mean size), and 99 levels to under 0.01 eV (0.3% of the gap). In 59 cases from across this kind, a search with three times the starts found an HSE06 state that was over 0.1 eV lower (4% of a typical gap) at 10 of 195 charges, by up to 0.85 eV, though at none in a Mo or W dichalcogenide.", "definitions": "A defect counts as named while its guests stay near their sites and no other atom leaves its own by most of a bond. Other defects of the same atoms, such as swaps, weren't searched in full. Charge transition levels are thermodynamic, between the lowest shapes and spins found at each charge, and include the weakly screened energy of charging a sheet in vacuum. Of the band gaps, only the screened hybrid's and G₀W₀'s have that energy too, so a level just beyond another method's edge (a negative depth) can be inside a free sheet's gap. The screened hybrid's depths can be a few tenths of an eV too large, as its gap is mostly wider than G₀W₀'s and lacks spin–orbit coupling. A substrate or a dielectric would narrow the gap, and make donors and acceptors shallower. A carrier spreads over the cell if its mean weight on the outer half of the atoms is over 60% of that on all. A charge that is only such a carrier isn't counted, and a method that doesn't hold a charge has no value for its levels. A defect that is positive at mid-gap acts as a donor, and one that is negative as an acceptor, while a neutral one may still be a deep trap. There two charges are given where a level lies within 0.1 eV, and a neutral defect's spread carrier counts as given up. The screening length is 2π times the in-plane polarisability. One-electron levels are Kohn–Sham eigenvalues above that method's valence band, aligned by the far atoms with no charge correction. They're among the ten bands on either side of the last filled one, less those that spread over the cell. Without spin or spin–orbit coupling each holds two electrons. HSE06's solid reservoirs have r²SCAN+rVV10's cells, which are scaled to its own minimum unless they hold layers, chains or molecules. In a limit that is rich in one of the host's elements, the monolayer sets the other's, and no further compound is considered. A method in which the monolayer is unstable against its elements has no such limits. Heights count from the bent sheet, and nearest atoms are in Å from the defect's middle, with z along the normal. Moments are Hirshfeld's. A small v is a vacancy.", "notes": ["Au_Mo(+2) is counted, in r²SCAN+rVV10 and the runs that start from it, with a net spin of 1 μB and another shape. There: One Au lies 0.23 Å along the normal and 0.55 Å sideways from a site of Mo, with 5 Se at 2.49 (×2), 2.51 (×2) and 2.71 Å and 3 Mo at 2.96 (×2) and 3.47 Å. From it, that site's other neighbours are 1 Se at 3.40 Å.", "Au_Mo(+1) has another spin within 0.05 eV in HSE06, so its spin is undecided.", "Au_Mo(+1) has opposed moments in HSE06, which favours them, so it may be a broken-symmetry stand-in for the true spin state. Its largest moment is 0.5 μB there, and 0.5 in r²SCAN+rVV10.", "Au_Mo(0) has another spin within 0.05 eV in HSE06, so its spin is undecided.", "Au_Mo(-1) has another spin within 0.05 eV in HSE06, so its spin is undecided.", "Au_Mo(-1) has opposed moments in HSE06, which favours them, so it may be a broken-symmetry stand-in for the true spin state. Its largest moment is 0.7 μB there, and 0.5 in r²SCAN+rVV10.", "Au_Mo(-2) has opposed moments in HSE06, which favours them, so it may be a broken-symmetry stand-in for the true spin state. Its largest moment is 0.7 μB there, and 0.6 in r²SCAN+rVV10."], "host_values": {"lattice_constants_Å": {"HSE06": [3.281], "r²SCAN+rVV10": [3.304], "rev-vdW-DF2": [3.304]}, "bonds_in_HSE06_Å": {"Mo–Se": [2.51]}, "band_gap_eV": {"HSE06": 1.98, "screened hybrid": 2.44, "r²SCAN+rVV10": 1.57, "rev-vdW-DF2": 1.49, "r²SCAN+rVV10 with spin–orbit coupling": 1.46, "G₀W₀ from r²SCAN, on HSE06's structure": 2.18}, "valence_band_from_the_vacuum_eV": {"HSE06": -5.72, "screened hybrid": -5.99, "r²SCAN+rVV10": -5.58, "rev-vdW-DF2": -5.53, "r²SCAN+rVV10 with spin–orbit coupling": -5.48}, "static_screening_length_in_r²SCAN+rVV10_Å": 49.5, "carriers_trapped_by_the_perfect_sheet": {"about": "In the same cells and methods, the sheet with no defect was searched for a pair of holes or of electrons that traps itself, from joined atoms and broken bonds, and in HSE06 for a single carrier, from a few distortions. A positive depth means that they are lower trapped than in the band, and a negative one that the state is metastable. No barrier to trapping was calculated, and none of this was checked against a measurement.", "states": [{"carriers": "an electron", "structure_in_HSE06": "No bond is made or broken. The largest moment is 0.53 μB, on Mo.", "transition": "(0/-1)", "below_the_conduction_band_eV": {"HSE06": -0.29, "screened hybrid": -0.07}}]}, "formation_energy_eV_per_formula_unit": {"HSE06": -2.31, "r²SCAN+rVV10": -2.05, "rev-vdW-DF2": -1.85}}, "formation_energy_when_neutral_eV": {"from fcc Au and bcc Mo": {"HSE06": 5.99, "r²SCAN+rVV10": 5.62, "rev-vdW-DF2": 5.53}, "on the two limits": "They are lower bounds, since a guest's own compounds with the host's elements may form first, which can raise them by several eV.", "Mo-rich, with Au from fcc Au": {"HSE06": 5.99, "r²SCAN+rVV10": 5.62, "rev-vdW-DF2": 5.53}, "Se-rich, with Au from fcc Au": {"HSE06": 3.68, "r²SCAN+rVV10": 3.58, "rev-vdW-DF2": 3.68}}, "charge_with_the_Fermi_level_at_mid_gap": {"HSE06": "0", "screened hybrid": "0", "r²SCAN+rVV10": "0", "rev-vdW-DF2": "0"}, "charges_stable_within_the_gap": {"HSE06": [1, 0, -1], "screened hybrid": [1, 0, -1]}, "charge_transition_levels": [{"transition": "(+2/+1)", "caution": "Some of these results are doubtful; see the notes after them.", "from_the_vacuum_eV": {"HSE06": -6.18, "screened hybrid": -6.24, "r²SCAN+rVV10": -6.23, "rev-vdW-DF2": -6.19, "r²SCAN+rVV10 with spin–orbit coupling": -6.22}, "above_the_valence_band_eV": {"HSE06": -0.46, "screened hybrid": -0.25, "r²SCAN+rVV10": -0.65, "rev-vdW-DF2": -0.66, "r²SCAN+rVV10 with spin–orbit coupling": -0.74}, "below_the_conduction_band_eV": {"HSE06": 2.44, "screened hybrid": 2.69, "r²SCAN+rVV10": 2.22, "rev-vdW-DF2": 2.15, "r²SCAN+rVV10 with spin–orbit coupling": 2.21}, "notes_on_the_results": {"caution": ["At the charge +2, r²SCAN+rVV10 has another shape or spin than HSE06, and rev-vdW-DF2 starts from that."]}}, {"transition": "(+1/0)", "from_the_vacuum_eV": {"HSE06": -5.25, "screened hybrid": -5.25, "r²SCAN+rVV10": -5.27, "rev-vdW-DF2": -5.18, "r²SCAN+rVV10 with spin–orbit coupling": -5.25}, "above_the_valence_band_eV": {"HSE06": 0.47, "screened hybrid": 0.74, "r²SCAN+rVV10": 0.31, "rev-vdW-DF2": 0.36, "r²SCAN+rVV10 with spin–orbit coupling": 0.23}, "below_the_conduction_band_eV": {"HSE06": 1.51, "screened hybrid": 1.7, "r²SCAN+rVV10": 1.26, "rev-vdW-DF2": 1.14, "r²SCAN+rVV10 with spin–orbit coupling": 1.23}}, {"transition": "(0/-1)", "from_the_vacuum_eV": {"HSE06": -4.44, "screened hybrid": -4.43, "r²SCAN+rVV10": -4.47, "rev-vdW-DF2": -4.62, "r²SCAN+rVV10 with spin–orbit coupling": -4.47}, "above_the_valence_band_eV": {"HSE06": 1.28, "screened hybrid": 1.56, "r²SCAN+rVV10": 1.11, "rev-vdW-DF2": 0.91, "r²SCAN+rVV10 with spin–orbit coupling": 1.01}, "below_the_conduction_band_eV": {"HSE06": 0.7, "screened hybrid": 0.88, "r²SCAN+rVV10": 0.46, "rev-vdW-DF2": 0.58, "r²SCAN+rVV10 with spin–orbit coupling": 0.45}}, {"transition": "(-1/-2)", "from_the_vacuum_eV": {"HSE06": -3.56, "screened hybrid": -3.54, "r²SCAN+rVV10": -3.6, "rev-vdW-DF2": -3.6, "r²SCAN+rVV10 with spin–orbit coupling": -3.59}, "above_the_valence_band_eV": {"HSE06": 2.16, "screened hybrid": 2.44, "r²SCAN+rVV10": 1.98, "rev-vdW-DF2": 1.93, "r²SCAN+rVV10 with spin–orbit coupling": 1.89}, "below_the_conduction_band_eV": {"HSE06": -0.18, "screened hybrid": -0.01, "r²SCAN+rVV10": -0.41, "rev-vdW-DF2": -0.44, "r²SCAN+rVV10 with spin–orbit coupling": -0.43}, "notes_on_the_results": {"caution": ["In HSE06 and the screened hybrid the perfect sheet's own level for trapped electrons is deeper than this one or within 0.2 eV of it, so in this step the defect holds them little better, if at all."]}}], "agreement_of_the_methods": "HSE06, r²SCAN+rVV10 and rev-vdW-DF2 agree on the sign of the formation energy from the elements, and span 0.46 eV, or 8% of the largest. HSE06, screened hybrid, r²SCAN+rVV10 and rev-vdW-DF2 agree on its charge at mid-gap. From the vacuum, the 4 functionals' (+2/+1) levels span 0.06 eV, or 3% of HSE06's gap. From the vacuum, the 4 functionals' (+1/0) levels span 0.09 eV, or 5% of HSE06's gap. From the vacuum, the 4 functionals' (0/-1) levels span 0.19 eV, or 10% of HSE06's gap. From the vacuum, the 4 functionals' (-1/-2) levels span 0.06 eV, or 3% of HSE06's gap.", "states": [{"charge": 2, "method": "HSE06", "net_spin_μB": 3, "structure": "One Au lies 0.50 Å sideways from a site of Mo, with 6 Se at 2.49 (×4), 2.84 and 2.97 Å and 4 Mo at 2.96 (×2) and 3.47 (×2) Å.", "largest_moments_μB": ["Se 0.50", "Mo 0.49", "Mo 0.49", "Mo 0.40", "Mo 0.40", "Se 0.40", "Au 0.11"], "Bader_charges_e": ["Au -0.02"], "one_electron_levels_in_the_gap_eV": {"HSE06": ["0.87: up, empty, 59% on Mo, 33% on Se, 8% on Au", "1.07: up, empty, 71% on Se, 19% on Au, 10% on Mo", "1.60: up, empty, 73% on Mo, 26% on Se", "1.90: up, empty, 69% on Mo, 31% on Se", "1.96: up, empty, 63% on Mo, 36% on Se", "0.84: down, empty, 84% on Se, 10% on Mo, 6% on Au", "0.97: down, empty, 54% on Mo, 38% on Se, 8% on Au", "1.01: down, empty, 68% on Mo, 30% on Se", "1.19: down, empty, 71% on Se, 18% on Au, 11% on Mo", "1.28: down, empty, 65% on Mo, 31% on Se"], "r²SCAN+rVV10 with spin–orbit coupling": ["0.25: empty", "0.38: empty", "0.48: empty", "0.55 (×2): empty", "0.67: empty", "0.71: empty", "1.18: empty", "1.36: empty", "1.41: empty"]}, "charge_correction_eV": 2.86, "nearest_atoms": ["Au 0.00 0.00 -0.05", "Se -2.09 -1.21 -1.55", "Se -0.48 1.82 -1.68", "Se 1.33 -1.33 -1.68", "Se -0.48 1.78 1.63", "Se 1.30 -1.31 1.63", "Se -2.13 -1.23 1.62", "Mo 1.20 2.70 -0.02", "Mo 2.94 -0.32 -0.02", "Mo -3.82 -0.24 0.02", "Mo -2.12 -3.19 0.01", "Mo -2.17 2.71 -0.01", "Mo 1.27 -3.23 -0.01", "Se 2.85 1.64 -1.65", "Se 2.84 1.64 1.62"], "next_states_found": [{"higher_by_eV": {"HSE06": 0.05}, "net_spin_μB": 1, "structure": "One Au lies 0.18 Å along the normal and 0.52 Å sideways from a site of Mo, with 5 Se at 2.48 (×2), 2.50 (×2) and 2.68 Å and 4 Mo at 2.95 (×2) and 3.47 (×2) Å. From it, that site's other neighbours are 1 Se at 3.23 Å. Its moments are opposed (a broken-symmetry state), so this isn't a true gap between multiplets."}]}, {"charge": 1, "method": "HSE06", "net_spin_μB": 0, "structure": "One Au lies 0.24 Å along the normal and 0.56 Å sideways from a site of Mo, with 5 Se at 2.48 (×4) and 2.70 Å and 2 Mo at 2.92 Å. From it, that site's other neighbours are 1 Se at 3.38 Å.", "largest_moments_μB": ["Mo -0.53", "Mo 0.53", "Mo 0.36", "Mo -0.36", "Mo -0.05", "Mo 0.05", "Mo 0.05"], "Bader_charges_e": ["Au +0.01"], "one_electron_levels_in_the_gap_eV": {"HSE06": ["0.08: up, filled, 61% on Mo, 36% on Se", "0.19: up, filled, 76% on Se, 21% on Mo", "1.08: up, empty, 52% on Mo, 40% on Se, 9% on Au", "1.23: up, empty, 50% on Mo, 42% on Se, 8% on Au", "1.35: up, empty, 57% on Se, 30% on Mo, 13% on Au", "1.87: up, empty, 76% on Mo, 23% on Se", "0.08: down, filled, 61% on Mo, 36% on Se", "0.19: down, filled, 76% on Se, 22% on Mo", "1.08: down, empty, 52% on Mo, 40% on Se, 9% on Au", "1.23: down, empty, 50% on Mo, 42% on Se, 8% on Au", "1.35: down, empty, 57% on Se, 30% on Mo, 13% on Au", "1.87: down, empty, 76% on Mo, 23% on Se"], "r²SCAN+rVV10 with spin–orbit coupling": ["0.03 (×2): filled", "0.11 (×2): filled", "0.63 (×2): empty", "0.68: empty", "0.73: empty", "0.83: empty", "0.87: empty", "1.36 (×2): empty"]}, "charge_correction_eV": 0.71, "nearest_atoms": ["Au 0.00 0.00 -0.27", "Se -2.09 -1.21 -1.47", "Se 1.18 -1.28 1.50", "Se -0.51 1.66 1.50", "Se -0.53 1.87 -1.81", "Se 1.35 -1.39 -1.81", "Se -2.30 -1.33 1.83", "Mo 2.90 -0.34 -0.11", "Mo 1.16 2.68 -0.11", "Mo -3.83 -0.30 0.11", "Mo -2.17 -3.17 0.11", "Mo 1.22 -3.25 -0.04", "Mo -2.21 2.69 -0.05", "Se 2.82 1.63 -1.73", "Se 2.78 1.60 1.53"], "next_states_found": [{"higher_by_eV": {"HSE06": 0.01}, "net_spin_μB": 2, "structure": "One Au lies 0.24 Å along the normal and 0.55 Å sideways from a site of Mo, with 5 Se at 2.48 (×4) and 2.69 Å and 2 Mo at 2.93 Å. From it, that site's other neighbours are 1 Se at 3.39 Å."}, {"higher_by_eV": {"HSE06": 0.12}, "net_spin_μB": 4, "structure": "One Au lies 0.51 Å sideways from a site of Mo, with 6 Se at 2.48 (×4), 2.94 and 2.96 Å and 4 Mo at 2.98 (×2) and 3.46 (×2) Å."}]}, {"charge": 0, "method": "HSE06", "net_spin_μB": 3, "structure": "One Au lies 0.15 Å along the normal and 0.57 Å sideways from a site of Mo, with 5 Se at 2.46 (×4) and 2.89 Å and 4 Mo at 2.94 (×2) and 3.47 (×2) Å. From it, that site's other neighbours are 1 Se at 3.32 Å.", "largest_moments_μB": ["Mo 0.60", "Mo 0.59", "Mo 0.37", "Mo 0.37", "Mo 0.32", "Mo 0.32", "Au 0.14"], "Bader_charges_e": ["Au +0.04"], "one_electron_levels_in_the_gap_eV": {"HSE06": ["0.15: up, filled, 67% on Mo, 31% on Se", "0.22: up, filled, 56% on Se, 39% on Mo, 5% on Au", "0.29: up, filled, 59% on Se, 38% on Mo", "0.52: up, filled, 53% on Mo, 39% on Se, 8% on Au", "1.54: up, empty, 62% on Se, 22% on Mo, 17% on Au", "1.59: up, empty, 63% on Mo, 33% on Se", "0.37: down, filled, 84% on Se, 12% on Mo", "1.36: down, empty, 66% on Mo, 31% on Se", "1.40: down, empty, 56% on Mo, 36% on Se, 8% on Au", "1.61: down, empty, 69% on Mo, 28% on Se", "1.67: down, empty, 68% on Se, 19% on Au, 14% on Mo"], "r²SCAN+rVV10 with spin–orbit coupling": ["0.10: filled", "0.17: filled", "0.28 (×2): filled", "0.47: filled", "0.81: empty", "0.93: empty", "0.99: empty", "1.07: empty", "1.13: empty", "1.19: empty"]}, "nearest_atoms": ["Au 0.00 0.00 0.18", "Se -0.52 1.68 -1.55", "Se 1.20 -1.29 -1.55", "Se -0.52 1.82 1.76", "Se 1.31 -1.36 1.76", "Se -2.20 -1.27 1.55", "Se -2.33 -1.34 -1.77", "Mo 1.18 2.69 0.07", "Mo 2.92 -0.32 0.07", "Mo -2.24 -3.19 -0.06", "Mo -3.88 -0.34 -0.06", "Mo -2.18 2.70 0.03", "Mo 1.24 -3.24 0.03", "Se 2.82 1.63 1.69", "Se 2.80 1.61 -1.57"], "next_states_found": [{"higher_by_eV": {"HSE06": 0.04}, "net_spin_μB": 1, "structure": "One Au lies 0.13 Å along the normal and 0.59 Å sideways from a site of Mo, with 5 Se at 2.46 (×4) and 2.94 Å and 4 Mo at 2.93 (×2) and 3.47 (×2) Å. From it, that site's other neighbours are 1 Se at 3.30 Å. Its moments are opposed (a broken-symmetry state), so this isn't a true gap between multiplets."}, {"higher_by_eV": {"HSE06": 0.06}, "net_spin_μB": 1, "structure": "One Au lies 0.25 Å along the normal and 0.58 Å sideways from a site of Mo, with 5 Se at 2.48 (×4) and 2.68 Å and 3 Mo at 2.92 (×2) and 3.48 Å. From it, that site's other neighbours are 1 Se at 3.40 Å. Its moments are opposed (a broken-symmetry state), so this isn't a true gap between multiplets."}]}, {"charge": -1, "method": "HSE06", "net_spin_μB": 0, "structure": "One Au lies 0.19 Å along the normal and 0.62 Å sideways from a site of Mo, with 5 Se at 2.45 (×2), 2.47 (×2) and 2.80 Å and 2 Mo at 2.91 Å. From it, that site's other neighbours are 1 Se at 3.37 Å.", "largest_moments_μB": ["Mo 0.66", "Mo 0.66", "Mo -0.44", "Mo -0.44", "Mo -0.30", "Mo -0.30", "Mo 0.08"], "Bader_charges_e": ["Au +0.04"], "one_electron_levels_in_the_gap_eV": {"HSE06": ["0.33: up, filled, 74% on Se, 24% on Mo", "0.40: up, filled, 52% on Mo, 44% on Se", "0.45: up, filled, 62% on Mo, 35% on Se", "1.48: up, empty, 57% on Mo, 34% on Se, 9% on Au", "1.72: up, empty, 68% on Se, 19% on Au, 12% on Mo", "0.44: down, filled, 61% on Se, 34% on Mo, 5% on Au", "0.51: down, filled, 68% on Mo, 31% on Se", "0.67: down, filled, 55% on Se, 38% on Mo, 7% on Au", "1.53: down, empty, 55% on Mo, 41% on Se", "1.67: down, empty, 68% on Se, 19% on Au, 13% on Mo", "1.93: down, empty, 65% on Mo, 32% on Se"], "r²SCAN+rVV10 with spin–orbit coupling": ["0.29: filled", "0.37: filled", "0.44: filled", "0.48: filled", "0.52: filled", "0.62: filled", "1.01: empty", "1.07: empty", "1.17: empty", "1.23: empty"]}, "charge_correction_eV": 0.72, "nearest_atoms": ["Au 0.00 0.00 0.23", "Se -2.18 -1.25 1.47", "Se -0.56 1.64 -1.51", "Se 1.14 -1.31 -1.51", "Se -0.57 1.82 1.79", "Se 1.30 -1.40 1.79", "Se -2.34 -1.35 -1.78", "Mo 1.13 2.68 0.09", "Mo 2.89 -0.36 0.09", "Mo -2.28 -3.21 -0.08", "Mo -3.92 -0.37 -0.08", "Mo 1.21 -3.29 0.04", "Mo -2.24 2.69 0.04", "Se 2.78 1.60 1.71", "Se 2.74 1.58 -1.54"], "next_states_found": [{"higher_by_eV": {"HSE06": 0.04}, "net_spin_μB": 2, "structure": "One Au lies 0.19 Å along the normal and 0.59 Å sideways from a site of Mo, with 5 Se at 2.46 (×3), 2.47 and 2.81 Å and 2 Mo at 2.92 Å. From it, that site's other neighbours are 1 Se at 3.36 Å. Its moments are opposed (a broken-symmetry state), so this isn't a true gap between multiplets."}, {"higher_by_eV": {"HSE06": 0.2}, "net_spin_μB": 0, "structure": "One Au lies 0.27 Å along the normal and 0.61 Å sideways from a site of Mo, with 5 Se at 2.45 (×2), 2.47 (×2) and 2.63 Å and 2 Mo at 2.89 Å. From it, that site's other neighbours are 1 Se at 3.38 Å."}]}, {"charge": -2, "method": "HSE06", "net_spin_μB": 1, "structure": "One Au lies 0.05 Å along the normal and 0.66 Å sideways from a site of Mo, with 4 Se at 2.45 Å and 2 Mo at 2.92 Å. From it, that site's other neighbours are 2 Se at 3.08 and 3.23 Å.", "largest_moments_μB": ["Mo 0.67", "Mo 0.67", "Mo 0.50", "Mo -0.47", "Mo -0.44", "Mo -0.31", "Se 0.12"], "Bader_charges_e": ["Au +0.07"], "one_electron_levels_in_the_gap_eV": {"HSE06": ["0.43 (×2): up, filled, 61% on Se, 36% on Mo", "0.52: up, filled, 63% on Mo, 34% on Se", "0.85: up, filled, 57% on Mo, 34% on Se, 9% on Au", "1.97: up, empty, 67% on Se, 20% on Au, 13% on Mo", "0.65 (×2): down, filled, 57% on Se, 40% on Mo", "0.78: down, filled, 59% on Mo, 33% on Se, 8% on Au", "1.65: down, empty, 58% on Mo, 40% on Se"], "r²SCAN+rVV10 with spin–orbit coupling": ["0.42: filled", "0.50: filled", "0.56 (×2): filled", "0.65: filled", "0.82: filled", "0.87: filled", "1.19: empty", "1.44 (×2): empty"]}, "charge_correction_eV": 2.9, "nearest_atoms": ["Au 0.00 0.00 0.06", "Se 1.16 -1.35 -1.62", "Se -0.58 1.68 -1.62", "Se 1.20 -1.37 1.69", "Se -0.59 1.73 1.69", "Se -2.32 -1.33 1.59", "Se -2.36 -1.36 -1.68", "Mo 2.90 -0.37 0.02", "Mo 1.13 2.71 0.02", "Mo -3.97 -0.41 -0.02", "Mo -2.34 -3.24 -0.02", "Mo 1.18 -3.30 0.01", "Mo -2.26 2.68 0.01", "Se 2.74 1.58 1.64", "Se 2.73 1.58 -1.60"], "next_states_found": [{"higher_by_eV": {"HSE06": 0.12}, "net_spin_μB": 1, "structure": "One Au lies 0.21 Å along the normal and 0.61 Å sideways from a site of Mo, with 5 Se at 2.45 (×3), 2.48 and 2.77 Å and 2 Mo at 2.92 Å. From it, that site's other neighbours are 1 Se at 3.38 Å. Its moments are opposed (a broken-symmetry state), so this isn't a true gap between multiplets."}, {"higher_by_eV": {"HSE06": 0.23}, "net_spin_μB": 3, "structure": "One Au lies 0.28 Å along the normal and 0.57 Å sideways from a site of Mo, with 5 Se at 2.52, 2.54, 2.56 (×2) and 2.68 Å and 2 Mo at 2.91 Å. From it, that site's other neighbours are 1 Se at 3.42 Å. Its moments are opposed (a broken-symmetry state), so this isn't a true gap between multiplets."}]}], "lowest_neutral_shapes_of_the_search": [{"method": "r²SCAN+rVV10, roughly, in the small cell", "above_the_lowest_eV": 0.0, "net_spin_μB": 3, "structure": "One Au lies 0.18 Å along the normal and 0.56 Å sideways from a site of Mo, with 5 Se at 2.48 (×4) and 2.82 Å and 4 Mo at 2.95 (×2) and 3.48 (×2) Å. From it, that site's other neighbours are 1 Se at 3.35 Å."}, {"method": "r²SCAN+rVV10, roughly, in the small cell", "above_the_lowest_eV": 0.02, "net_spin_μB": 3, "structure": "One Au lies 0.57 Å sideways from a site of Mo, with 4 Se at 2.47 Å and 4 Mo at 2.94 (×2) and 3.48 (×2) Å. From it, that site's other neighbours are 2 Se at 3.08 and 3.10 Å."}, {"method": "r²SCAN+rVV10, roughly, in the small cell", "above_the_lowest_eV": 0.32, "net_spin_μB": 5, "structure": "One Au lies on a site of Mo, with 6 Se at 2.65 Å and 6 Mo at 3.38 (×4) and 3.40 (×2) Å."}, {"method": "r²SCAN+rVV10, roughly, in the small cell", "above_the_lowest_eV": 1.45, "net_spin_μB": 1, "structure": "One Se lies 0.42 Å beyond the sheet's outer plane of atoms, in line with a site of Mo along the normal, with 2 Se at 2.41 Å and 1 Au at 2.42 Å. One Au lies 0.28 Å along the normal and 0.76 Å sideways from a site of Mo, with 4 Se at 2.42 (×2) and 2.61 (×2) Å and 3 Mo at 2.79 (×2) and 3.41 Å. From it, that site's other neighbours are 2 Se at 3.51 and 3.54 Å. A site of Se is empty, and around it Mo–Mo is 3.30 Å, against 3.30 Å in the perfect sheet. Those two sites are 2.53 Å apart. The sheet bends by 0.2 Å across the cell."}], "run_times": ["r²SCAN+rVV10 single point in our DFT code (48 atoms): 16 s on 4 vCPUs (AMD EPYC).", "r²SCAN+rVV10 rough relaxations of the search, up to eight in turn, in our DFT code, 26 runs (48 atoms): 87 to 6,398 s each on 4 vCPUs (AMD EPYC, Intel Xeon).", "relaxations with a learned potential, and not DFT (48 atoms): 9 s on one shared H100.", "relaxations with the learned potential PET-MAD, and not DFT (48 atoms): 69 s on 16 vCPUs (Intel Xeon).", "r²SCAN+rVV10 single point in our DFT code, 7 runs (108 atoms): 37 to 615 s each on 16 vCPUs (AMD EPYC, Intel Xeon).", "r²SCAN+rVV10 relaxation in our DFT code, 18 runs (108 atoms): 84 to 761 s each on 16 vCPUs (AMD EPYC, AMD EPYC 9755, AMD EPYC 9R45, Intel Xeon, Intel Xeon 6975P-C).", "HSE06 single point in our DFT code (108 atoms): 18 s on one H200.", "HSE06 relaxation in our DFT code, 12 runs (108 atoms): 19 to 46 s each on one H100.", "HSE06 relaxation in our DFT code, 13 runs (108 atoms): 175 to 1,572 s each on 16 vCPUs (AMD EPYC, AMD EPYC 9755, Intel Xeon).", "HSE06 search for a lower electronic state in our DFT code, 6 runs (108 atoms): 44 to 62 s each on one H100.", "r²SCAN+rVV10 search for a lower electronic state in our DFT code, 8 runs (108 atoms): 250 to 1,860 s each on 16 vCPUs (AMD EPYC, Intel Xeon).", "screened hybrid single point in our DFT code (108 atoms): 23 s on one H200.", "screened hybrid single point with a search for a lower electronic state in our DFT code, 5 runs (108 atoms): 106 to 151 s each on one H100.", "rev-vdW-DF2 single point in our DFT code (108 atoms): 30 s on 16 vCPUs (AMD EPYC).", "rev-vdW-DF2 relaxation with a search for a lower electronic state in our DFT code, 5 runs (108 atoms): 205 to 613 s each on 16 vCPUs (AMD EPYC, Intel Xeon).", "r²SCAN+rVV10 spin–orbit single point in our DFT code (108 atoms): 14 s on one H200.", "r²SCAN+rVV10 spin–orbit single point with a search for a lower electronic state in our DFT code, 5 runs (108 atoms): 49 to 106 s each on one H100."]}